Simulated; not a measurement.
{"film": "amorphous ZrSiO₄", "guest": "Cu", "method": "Plane-wave PAW DFT in our DFT code, at Γ, in fixed periodic cells with one added atom of the guest. Many starts were proposed by a learned potential, and r²SCAN found every structure here, with a cutoff of 330 eV, coarse grids and a held total spin. Energies are single points at those structures, with a free spin and the program's search for lower electronic states, in r²SCAN, r²SCAN+rVV10 and PBEsol at 570 eV, and in HSE06 and DD-PBE0 at 510 eV. (The cutoffs are smooth, and the program's warnings quote their upper ends, 10% higher.) Another method may prefer another site, spin or path than r²SCAN's. DD-PBE0 is PBE0 with 1/ε∞ of exact exchange, here 0.3. A full shell with a wide gap was tested for a magnetic state only in r²SCAN. There is no spin–orbit coupling, and no thermal or zero-point term. A cell's highest filled and lowest empty Kohn–Sham levels are given where they lie at the guest, shifted for its images, which can put them outside the gap.", "cells": "The film is modelled by 6 periodic cells, with no surface, which were chosen from 8 for a low energy, a wide gap and few dangling bonds. First the learned potential PET-MAD-S 1.6 quenched them from the melt at a median rate of about 70 K/ps, with springs to keep hot anions from pairing. r²SCAN, in an earlier build of our DFT code, then aged each by keeping whichever of over 100 local disturbances lowered it, and r²SCAN+rVV10 relaxed it to zero stress. This record uses 2 of them.", "check_against_measurements": "We found no measured energy of solution or charge level to check these against. Ten ions' bonds in silica, two silicate glasses and As₂Se₃ were a mean of 3.7% from those in X-ray absorption, and mostly too long, which missed our mark of 3%. The measured ions have compensating charges nearby, which these lack, and six are in a glass of another composition.", "known_errors": "Cells scatter by a median 0.14 eV, and in 10 trials another seed's first search moved the stablest energy by a mean of 0.15 eV (each about 6% of a typical one), and at worst by 0.65 eV. In cells four times as large, 9 energies at charge +1 moved by a mean of 0.02 eV (about 1%), 16 at +2 by 0.10 eV (2%), and 10 at higher charges by 0.25 eV (5%), and at worst by 0.53 eV. About a tenth of charged sites have a potential that is centred away from the guest, and can be further off. VASP's r²SCAN, at the same structures, differed from 21 energies of solution by a mean of 0.04 eV (1.5%). A search twice as hard found a site over 0.1 eV lower for 16 of 81 charges, and ended that much higher for 3. Real films have rarer and deeper sites, and other defects, than a few small cells do, and their density may differ.", "film_alone": {"atoms_in_a_cell": {"O": 72, "Si": 18, "Zr": 18}, "density_g_per_cm3": 3.84, "r²SCAN_permittivity_at_Γ_as_a_median_of_three_cells": {"static": 10.43, "optical": 3.29}, "gap_at_Γ_eV": {"r²SCAN": 4.34, "r²SCAN+rVV10": 4.32, "PBEsol": 3.81, "HSE06": 5.51, "DD-PBE0": 6.78}}, "definitions": "An energy of solution is that of moving one atom from its own crystal (fcc Cu, relaxed in each semilocal method on a dense mesh), or from the vacuum, to the lowest site found in a cell. Any electrons go to or from the middle of that method's gap. A real contact sets another Fermi level, and each eV higher adds the charge × 1 eV, so a negative energy needn't mean that the metal dissolves. A charge is the whole cell's, and needn't be the guest's oxidation state. Its images are corrected by Kumagai and Oba's scheme. Charges from −1 to +2 were tried. A learned potential relaxed over 100 starts in a cell, in its voids and its bonds, and at each charge r²SCAN relaxed the lowest few and some others. In cell 1 r²SCAN also started from low sites found there for Ta, Ni and W. In cell 2 r²SCAN also started from low sites found there for Au, Co and Ru. The guest replaces no atom, so a slow reaction with the film could end lower. A charge has values only if r²SCAN leaves no loose electron, hole or spin in the film in at least half of the cells, though the film's own bonds may take up or give a pair of electrons. A level under 0 or over the gap lies in a band. Two of the film's atoms count as bonded up to 0.33 Å over their covalent radii's sum, unless both are Si, Ge, B or P and they share two or more N, O or C neighbours. A bond is listed as broken or made only if their distance also changes by over 0.5 Å, and a metal's contacts with metals, Si or Ge aren't listed.", "stablest_charge_at_mid-gap": {"r²SCAN": "+1", "r²SCAN+rVV10": "+1", "PBEsol": "+1", "HSE06": "+1", "DD-PBE0": "+1"}, "its_mean_energy_of_solution_eV": {"from_its_crystal": {"r²SCAN": 0.31, "r²SCAN+rVV10": 0.24, "PBEsol": 0.46}, "from_the_free_atom": {"r²SCAN": -3.59, "r²SCAN+rVV10": -3.89, "PBEsol": -3.62, "HSE06": -3.12, "DD-PBE0": -3.19}}, "references'_moments_μB": {"the_free_atom": 1.0}, "mean_charge_levels_over_the_valence_edge_eV": {"r²SCAN": {"+2/+1": 1.5}, "r²SCAN+rVV10": {"+2/+1": 1.5}, "PBEsol": {"+2/+1": 1.03}, "HSE06": {"+2/+1": 2.32}, "DD-PBE0": {"+2/+1": 3.1}}, "methods_agree_on": {"the_stablest_charge": true, "the_sign_from_its_crystal": true, "the_sign_from_the_free_atom": true}, "by_charge": {"+1": {"mean_from_its_crystal_eV": {"r²SCAN": 0.31, "r²SCAN+rVV10": 0.24, "PBEsol": 0.46}, "mean_from_the_free_atom_eV": {"r²SCAN": -3.59, "r²SCAN+rVV10": -3.89, "PBEsol": -3.62, "HSE06": -3.12, "DD-PBE0": -3.19}, "r²SCAN_lowest_sites": {"cell 1": {"from_its_crystal_eV": 0.39, "charge_correction_in_that_eV": 0.13, "film's_bonds_changed": {"made": {"Zr–O": 1}}, "neighbours_Å": "O 1.87, O 1.88, O 2.25", "guest's_Bader_charge_e": 0.73, "cell's_moment_μB": 0, "highest_filled_level": {"over_the_film's_valence_edge_eV": 1.48, "share_on_the_guest": 0.73}, "atoms_within_3.6_Å_of_the_guest_xyz": "O -0.74 -1.71 -0.08; O 0.08 1.75 0.67; O 1.21 0.94 -1.65; O -2.75 0.44 0.08; Zr 1.95 2.13 -0.02; Zr -2.30 -1.36 1.31; O 1.37 -2.21 -1.49; Si 0.00 -2.84 -0.95; O -0.92 -0.07 -2.94; Zr -1.91 2.12 1.22; O -1.67 0.47 2.63; Si 0.59 0.49 -3.08; O -0.34 -2.07 2.42; O 1.98 -0.63 2.64; O 3.47 0.73 0.52"}, "cell 2": {"from_its_crystal_eV": 0.24, "charge_correction_in_that_eV": 0.16, "film's_bonds_changed": "none", "neighbours_Å": "O 1.84, O 1.90", "guest's_Bader_charge_e": 0.74, "cell's_moment_μB": 0, "highest_filled_level": {"over_the_film's_valence_edge_eV": 1.34, "share_on_the_guest": 0.84}, "atoms_within_3.6_Å_of_the_guest_xyz": "O 0.41 0.91 1.54; O -0.23 -0.76 -1.72; Si 0.83 0.19 -2.57; O -1.50 -1.08 2.16; O 2.22 0.31 -1.85; O 1.75 2.58 -0.37; Zr -1.17 0.75 2.90; O -1.92 2.36 1.56; O 0.07 1.48 -3.15; O 3.31 0.72 1.05"}}}, "+2": {"mean_from_its_crystal_eV": {"r²SCAN": 0.98, "r²SCAN+rVV10": 0.9, "PBEsol": 1.34}, "mean_from_the_free_atom_eV": {"r²SCAN": -2.92, "r²SCAN+rVV10": -3.23, "PBEsol": -2.73, "HSE06": -2.69, "DD-PBE0": -2.91}, "r²SCAN_lowest_sites": {"cell 1": {"from_its_crystal_eV": 0.83, "charge_correction_in_that_eV": 0.5, "film's_bonds_changed": {"broken": {"Zr–O": 1}, "made": {"Zr–O": 3}}, "neighbours_Å": "O 1.90, O 2.01, O 2.05, O 2.05, O 2.30", "guest's_Bader_charge_e": 1.21, "cell's_moment_μB": 1.0, "guest's_Hirshfeld_moment_μB": 0.66, "highest_filled_level": {"over_the_film's_valence_edge_eV": -0.18, "share_on_the_guest": 0.66}, "lowest_empty_level": {"over_the_film's_valence_edge_eV": 1.78, "share_on_the_guest": 0.65}, "atoms_within_3.6_Å_of_the_guest_xyz": "O 0.70 1.05 1.42; O 1.74 0.52 -0.86; O -0.26 -0.55 -1.95; O -1.85 -0.09 0.87; O -0.02 -2.15 0.83; Si 1.24 0.00 -2.32; Zr -1.10 1.65 2.39; Zr 2.60 1.59 0.91; Si -3.25 -0.37 -0.04; O -1.24 2.96 0.64; Si 0.78 -3.27 0.00; Zr -1.56 -2.04 2.23; O -2.84 -1.48 -1.18; O 2.13 -2.62 -0.55; Zr -1.44 -2.24 -2.34"}, "cell 2": {"from_its_crystal_eV": 1.13, "charge_correction_in_that_eV": 0.61, "film's_bonds_changed": "none", "neighbours_Å": "O 1.79, O 1.90, O 1.91", "guest's_Bader_charge_e": 1.21, "cell's_moment_μB": 1.0, "guest's_Hirshfeld_moment_μB": 0.68, "lowest_empty_level": {"over_the_film's_valence_edge_eV": 1.04, "share_on_the_guest": 0.66}, "atoms_within_3.6_Å_of_the_guest_xyz": "O -0.52 0.21 1.70; O 1.00 -0.39 -1.57; O 0.79 1.73 -0.21; O 2.36 -0.10 1.07; Si -0.24 -0.63 -2.58; O -1.28 -1.58 -1.79; Zr 2.67 0.77 -0.88; Si 0.78 2.95 0.83; Zr 1.01 0.43 3.05; O -0.95 0.69 -3.15"}}}}, "charges_with_no_value": {"−1": "In r²SCAN an electron lies in the film, away from the guest, in most or all of the cells.", "0": "In r²SCAN an electron lies in the film, away from the guest, in most or all of the cells."}, "run_times": ["the guest's starting places, by geometry alone, 2 runs: 11 to 15 s each on 4 vCPUs (AMD EPYC).", "relaxations with a learned potential, and not DFT, 16 runs (109 atoms): 7 to 18 s each on one shared H100.", "relaxations at each charge, in r²SCAN at the searches' cutoff, in our DFT code, 2 runs (109 atoms): 715 to 1,340 s each on 16 vCPUs (AMD EPYC).", "relaxations at each charge, in r²SCAN at the searches' cutoff, in our DFT code, 4 runs (109 atoms): 144 to 748 s each on 4 vCPUs (AMD EPYC, Intel Xeon).", "single points in r²SCAN, then r²SCAN+rVV10, then PBEsol, with the search for lower states, in our DFT code, 6 runs (108 to 109 atoms): 109 to 347 s each on 8 vCPUs (AMD EPYC, Intel Xeon).", "single points in HSE06, then DD-PBE0, with the search for lower states, in our DFT code, 2 runs (108 atoms): 16 to 18 s each on one H200.", "relaxations of the film with the guest taken out, in r²SCAN at the searches' cutoff, in our DFT code, 2 runs (108 atoms): 136 to 231 s each on 4 vCPUs (AMD EPYC).", "single points in HSE06, then DD-PBE0, with the search for lower states, in our DFT code, 3 runs (109 atoms): 189 to 821 s each on 16 vCPUs (AMD EPYC, Intel Xeon).", "single points in HSE06, then DD-PBE0, with the search for lower states, in our DFT code (109 atoms): 27 s on one H100.", "the free atom in r²SCAN, in our DFT code (1 atoms): 21 s on 8 vCPUs (AMD EPYC).", "the free atom in r²SCAN+rVV10, in our DFT code (1 atoms): 31 s on 8 vCPUs (AMD EPYC).", "the free atom in PBEsol, in our DFT code (1 atoms): 10 s on 8 vCPUs (AMD EPYC).", "the free atom in HSE06, in our DFT code (1 atoms): 35 s on 8 vCPUs (AMD EPYC).", "the free atom in DD-PBE0, in our DFT code (1 atoms): 36 s on 8 vCPUs (AMD EPYC).", "the guest's own crystal, relaxed in r²SCAN, in our DFT code (1 atoms): 8 s on 8 vCPUs (AMD EPYC).", "the guest's own crystal, relaxed in r²SCAN+rVV10, in our DFT code (1 atoms): 10 s on 8 vCPUs (AMD EPYC).", "the guest's own crystal, relaxed in PBEsol, in our DFT code (1 atoms): 7 s on 8 vCPUs (AMD EPYC)."]}